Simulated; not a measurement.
{"molecule": "IrO2Br2", "what": "The cross section and rate for the ionisation of dibromodioxoiridium by electrons, with its polarisability, in the gas", "formula": "Br2IrO2", "about": "Each species is calculated as one molecule in vacuum, in its lowest form found. Molecules are chosen to fill series, and some have never been made.", "series": ["The ions of MO2Br2, in the gas", "The ions of IrO2X2, in the gas", "The ions of IrOₙBr2, in the gas", "The ions of IrO2Brₙ, in the gas"], "method": {"structure": "The lowest form found of the neutral, a doublet, from starts that the learned potential OrbMol-v2 proposed. It was relaxed in ωB97X-D3(BJ), in PySCF.", "cross_section": "The binary-encounter-Bethe (BEB) model of Kim and Rudd (Phys. Rev. A 50, 3954), a formula with no fitted constant, on the binding and kinetic energies of Hartree–Fock orbitals from PySCF 2.15.1. Those are in def2-TZVP. The level with the largest share (58%) of the orbital that ωB97X-D3(BJ)'s ion lacks is moved to ωB97M-V's vertical ionisation energy, as is any that lies above that, and the others keep Hartree–Fock's energies, which are often too deep. The rates depend strongly on those levels, so they're rougher than the peak. It's the total over all the ions that a collision gives, but leaves out excitation followed by autoionisation. Orbitals of like energies are listed together. Atoms beyond Ne have that basis uncontracted, and SBKJC core potentials, after Huo and Kim (Chem. Phys. Lett. 319, 576). Ionisation from those cores is left out.", "on_G₀W₀'s_levels": "The same sum, on ωB97X-D3(BJ)'s orbitals in that basis, with their binding energies from PySCF's G₀W₀ (density-fitted, by analytic continuation), and with no level moved. Each estimates a band of the photoelectron spectrum, without spin–orbit coupling, though beyond about 20 eV a real band often breaks up into satellites. Levels that DFT puts deeper than 40 eV only keep DFT's energies, and are marked so. A level's make-up is Löwdin's, in the free atoms' orbitals. Each spin has levels of its own, which only roughly stand for the ion's multiplets.", "dipole_and_polarisability": "ωB97M-V without its VV10 term, in PySCF, with all electrons in x2c-TZVPPall and diffuse functions. The polarisability is the electronic part alone, from the dipole in small static fields."}, "checks_against_measurements": ["On 1 measured peak cross section of a transition metal's compound, BEB on Hartree–Fock's levels is off by 0.30 Å² (2.0%), but that is too few to judge. BEB on G₀W₀'s levels is off by 9.7%.", "The rates, and the cross sections away from the peak, aren't checked.", "On 23 measured first photoelectron bands of transition metals' compounds (mostly closed shells), G₀W₀ is off by a mean of 0.25 eV (2.6%) and at most 0.7 eV, which passes the limit of 5% that was set beforehand. Their deeper levels aren't checked.", "On 16 measured polarisabilities (of hydrides, halides, three metallocenes and OsO4), ωB97M-V is off by a mean of 0.31 Å³ (3.6%), which passes the limit of 6% that was set beforehand, as do its trends. It had no case like this one, so this counts as unchecked."], "doubts": ["Some of these results are doubtful; see the notes after them."], "vertical_ionisation_energy_eV": {"ωB97M-V": 9.87, "PBE0-D3(BJ)": 9.66, "r²SCAN-D4": 9.32, "B2GP-PLYP-D3(BJ)": 8.69, "CCSD(T)": 9.24}, "Hartree–Fock_orbitals_[binding_eV,kinetic_eV,electrons]": [[10.8, 28.8, 1], [11.2, 28.5, 1], [11.3, 37.1, 2], [11.4, 21.4, 2], [12.0, 21.5, 1], [12.5, 21.0, 2], [14.3, 26.3, 1], [14.3, 65.9, 1, "moved to the ionisation energy"], [14.5, 33.9, 1], [14.5, 40.3, 1], [15.0, 61.4, 1], [15.2, 28.5, 1], [15.2, 51.0, 1], [16.7, 44.2, 1], [16.8, 67.2, 1], [16.9, 51.1, 1], [17.8, 59.0, 1], [18.7, 62.1, 2], [19.2, 56.9, 1], [19.8, 65.2, 2], [20.2, 60.3, 1], [21.5, 60.5, 1], [28.4, 14.5, 3], [29.0, 14.0, 1], [34.6, 80.8, 1], [35.4, 76.7, 1], [38.8, 84.6, 2], [71.9, 60.2, 6], [119.5, 45.9, 2], [563.0, 794.7, 4]], "BEB_cross_section_Å²": {"10 eV": 0.00497, "12 eV": 0.335, "15 eV": 1.88, "20 eV": 4.85, "30 eV": 9.22, "50 eV": 12.9, "70 eV": 13.8, "100 eV": 13.6, "200 eV": 11.0, "500 eV": 6.62, "1000 eV": 4.05}, "its_peak": {"eV": 78, "Å²": 13.9}, "BEB_rate_coefficient_for_Maxwellian_electrons_m³_per_s": {"kT = 2 eV": {"value": 2.7e-16, "with_the_methods'_highest_and_lowest_ionisation_energies": [2.7e-16, 3.1e-16]}, "kT = 3 eV": {"value": 2.5e-15, "with_the_methods'_highest_and_lowest_ionisation_energies": [2.5e-15, 2.7e-15]}, "kT = 5 eV": {"value": 1.7e-14, "with_the_methods'_highest_and_lowest_ionisation_energies": [1.7e-14, 1.8e-14]}, "kT = 10 eV": {"value": 9.3e-14, "with_the_methods'_highest_and_lowest_ionisation_energies": [9.3e-14, 9.5e-14]}}, "on_G₀W₀'s_levels": {"G₀W₀_levels_[binding_eV,kinetic_eV,electrons,make-up]": [[9.7, 60.5, 1, "34% O 2p, 33% Br 4p"], [10.1, 45.1, 2, "52% Br 4p, 29% Ir 5d"], [11.0, 22.1, 1, "96% Br 4p"], [11.0, 24.7, 1, "89% Br 4p"], [11.3, 23.2, 1, "92% Br 4p"], [11.5, 37.8, 1, "64% Br 4p, 28% O 2p"], [11.7, 31.0, 1, "74% Br 4p, 25% O 2p"], [11.8, 27.6, 1, "81% Br 4p"], [12.3, 36.9, 1, "49% Br 4p, 48% O 2p"], [12.7, 56.7, 1, "81% O 2p"], [12.8, 40.3, 2, "48% O 2p, 46% Br 4p"], [13.0, 61.0, 1, "88% O 2p"], [13.3, 43.1, 1, "44% O 2p, 44% Br 4p"], [14.1, 27.6, 2, "60% Br 4p"], [14.9, 43.8, 1, "54% Ir 5d, 27% Br 4p"], [15.1, 54.3, 3, "53% Ir 5d, 34% O 2p"], [15.3, 52.1, 1, "42% O 2p, 42% Ir 5d"], [16.1, 61.7, 1, "46% O 2p, 40% Ir 5d"], [16.4, 56.5, 2, "52% Ir 5d, 42% O 2p"], [16.6, 60.7, 2, "47% O 2p, 42% Ir 5d"], [24.9, 14.8, 4, "92% Br 4s"], [29.3, 83.2, 1, "86% O 2s"], [30.0, 81.7, 2, "82% O 2s"], [30.7, 80.5, 1, "79% O 2s"], [64.4, 60.8, 5, "98% Ir 5p", "DFT's"], [65.5, 60.3, 1, "97% Ir 5p", "DFT's"], [107.9, 46.9, 2, "98% Ir 5s", "DFT's"], [525.5, 793.9, 4, "100% O 1s", "DFT's"]], "BEB_cross_section_Å²": {"10 eV": 0.0126, "12 eV": 0.511, "15 eV": 2.37, "20 eV": 6.06, "30 eV": 11.0, "50 eV": 15.1, "70 eV": 16.0, "100 eV": 15.7, "200 eV": 12.6, "500 eV": 7.52, "1000 eV": 4.59}, "its_peak": {"eV": 76, "Å²": 16.0}, "BEB_rate_coefficient_for_Maxwellian_electrons_m³_per_s": {"kT = 2 eV": 3.6e-16, "kT = 3 eV": 3.1e-15, "kT = 5 eV": 2.1e-14, "kT = 10 eV": 1.1e-13}, "agreement": "Its first level, at 9.71 eV, is 2% below ωB97M-V's vertical ionisation energy without its spin–orbit shift. Its peak is 16% above that on Hartree–Fock's levels, and its rate at kT = 3 eV is 27% above theirs."}, "in_ωB97M-V": {"dipole_moment_D": 0.92, "mean_polarisability_Å³": 13.2}, "atoms_in_ωB97X-D3(BJ)_Å": "Ir 0.000 0.000 0.000; O -0.042 1.337 -1.054; O -0.833 0.028 1.486; Br 2.221 -0.722 0.333; Br -0.479 -1.991 -1.172", "notes_on_the_results": {"doubts": ["ωB97M-V is 0.63 eV from CCSD(T) for the vertical ionisation energy, so the main value is unsure.", "CCSD(T) is unsure, since its triples move it by 0.63 eV for the vertical ionisation energy.", "The double hybrid lies 0.63 eV outside the other functionals' range for the vertical ionisation energy. Either side may be wrong, as where one determinant describes a species badly.", "In the reference determinant of B2GP-PLYP-D3(BJ), IrO2Br2 is a mixture of spins (⟨S²⟩ is 0.98, against 0.75 for a pure doublet), which makes B2GP-PLYP-D3(BJ) less sure."]}, "run_times": ["ωB97X-D3(BJ) relaxations of a neutral species, with its vibrations, and its single points in four functionals and with spin–orbit coupling, and its ions at that structure, its Hartree–Fock orbitals and its dipole in small fields, in PySCF (5 atoms): 1,963 s on 8 vCPUs (AMD EPYC).", "ωB97X-D3(BJ) single points of a neutral and its cation, with the neutral's Hartree–Fock orbitals and G0W0 levels, in PySCF (5 atoms): 99 s on 4 vCPUs (AMD EPYC)."]}